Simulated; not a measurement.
{"series": "Core levels after a step on hydroxylated monoclinic HfO₂(-111), with 2.3 terminal OH and 2.3 bridging OH per nm²: first M(NMe₂)₄ binds at O–H and loses NMe₂ as HNMe₂; and in this step H₂O replaces the grafted group's NMe₂ with OH, releasing HNMe₂", "what_changes": "the central atom M", "about": "These values are gathered from the members' own records, and the series may have further members that aren't given here. A pair of members is compared in the methods that have both. The methods disagree on it if two put it in opposite orders, each by more than any stated margin, and it's otherwise too close to tell if one is within that margin. Signs are counted likewise. A percentage is null where the mean size is within the margin. Agreement between methods doesn't show that they're right.", "quantities": [{"quantity": "N 1s binding energy from the clean face's vacuum level, in eV", "methods_and_checks": ["Plane-wave PAW DFT in VASP 6.6.1, as the difference of total energies with and without a core hole, corrected on a surface for the hole's periodic images. Each functional takes the same structure, which r²SCAN+rVV10 in our DFT code relaxed, mostly from a learned potential's proposal. Each element's binding energies are tied to one measured line, so the functionals' agreement on their size shows little, and it's their changes between members that test them. The runs have a frozen core, and on our test molecules r²SCAN's 2p shifts of Al, Si, P and S were on average 6 to 7% larger than all-electron PySCF's, by up to 0.6 eV, and some metals' were off by as large a share or more. A small shift whose initial- and final-state parts nearly cancel can be off by a larger one. A member with unlike atoms of an element gives the sort that its note names. Unless the quantity names an element, that atom can be of another element from one member to the next, as the one that binds comes first. Outside metals each face has its own zero, its vacuum level, so a change of binding energy between faces includes that of their potentials, and spectra wouldn't show it as it stands. Members can differ in their site and coverage, and their own records have the known errors."], "members": [{"member": "Hf", "note": "1s of N in C4H13HfN2O, bonded to 2 C and Hf, and to Hf of the surface; its sort is unchecked against measurements", "r²SCAN": 403.16, "HSE06": 403.25, "PBEsol": 403.31}, {"member": "Sn", "note": "1s of N in C4H13N2OSn, bonded to 2 C and Sn, and to Hf of the surface; its sort is unchecked against measurements", "r²SCAN": 403.48, "HSE06": 403.6, "PBEsol": 403.61}, {"member": "Zr", "note": "1s of N in C4H13N2OZr, bonded to 2 C and Zr, and to Hf of the surface; its sort is unchecked against measurements", "r²SCAN": 403.1, "HSE06": 403.2, "PBEsol": 403.25}], "agreement": {"margin": 0.1, "all methods": {"on_each_member's_sign": {"agree": 3, "disagree": 0}, "on_each_pair's_order": {"agree": 2, "disagree": 0, "too_close_to_tell": 1}}, "HSE06 against r²SCAN": {"on_each_member's_sign": {"agree": 3, "disagree": 0}, "on_each_pair's_order": {"agree": 2, "disagree": 0, "too_close_to_tell": 1}, "mean_difference": 0.103, "mean_absolute_difference_as_percent_of_the_mean_size": 0.0, "mean_absolute_difference_in_changes_between_members_as_percent_of_their_mean_size": 7.9}, "PBEsol against r²SCAN": {"on_each_member's_sign": {"agree": 3, "disagree": 0}, "on_each_pair's_order": {"agree": 2, "disagree": 0, "too_close_to_tell": 1}, "mean_difference": 0.143, "mean_absolute_difference_as_percent_of_the_mean_size": 0.0, "mean_absolute_difference_in_changes_between_members_as_percent_of_their_mean_size": 5.3}}}, {"quantity": "O 1s binding energy from the clean face's vacuum level, in eV", "methods_and_checks": ["Plane-wave PAW DFT in VASP 6.6.1, as the difference of total energies with and without a core hole, corrected on a surface for the hole's periodic images. Each functional takes the same structure, which r²SCAN+rVV10 in our DFT code relaxed, mostly from a learned potential's proposal. Each element's binding energies are tied to one measured line, so the functionals' agreement on their size shows little, and it's their changes between members that test them. The runs have a frozen core, and on our test molecules r²SCAN's 2p shifts of Al, Si, P and S were on average 6 to 7% larger than all-electron PySCF's, by up to 0.6 eV, and some metals' were off by as large a share or more. A small shift whose initial- and final-state parts nearly cancel can be off by a larger one. A member with unlike atoms of an element gives the sort that its note names. Unless the quantity names an element, that atom can be of another element from one member to the next, as the one that binds comes first. Outside metals each face has its own zero, its vacuum level, so a change of binding energy between faces includes that of their potentials, and spectra wouldn't show it as it stands. Members can differ in their site and coverage, and their own records have the known errors."], "members": [{"member": "Hf", "note": "1s of O in C4H13HfN2O, bonded to H and Hf; its sort is unchecked against measurements", "r²SCAN": 536.71, "HSE06": 536.66, "PBEsol": 536.73}, {"member": "Sn", "note": "1s of O in C4H13N2OSn, bonded to H and Sn, and to Hf of the surface; its sort is unchecked against measurements", "r²SCAN": 537.42, "HSE06": 537.42, "PBEsol": 537.37}, {"member": "Zr", "note": "1s of O in C4H13N2OZr, bonded to H and Zr; its sort is unchecked against measurements", "r²SCAN": 536.63, "HSE06": 536.61, "PBEsol": 536.66}], "agreement": {"margin": 0.1, "all methods": {"on_each_member's_sign": {"agree": 3, "disagree": 0}, "on_each_pair's_order": {"agree": 2, "disagree": 0, "too_close_to_tell": 1}}, "HSE06 against r²SCAN": {"on_each_member's_sign": {"agree": 3, "disagree": 0}, "on_each_pair's_order": {"agree": 2, "disagree": 0, "too_close_to_tell": 1}, "mean_difference": -0.0233, "mean_absolute_difference_as_percent_of_the_mean_size": 0.0, "mean_absolute_difference_in_changes_between_members_as_percent_of_their_mean_size": 6.3}, "PBEsol against r²SCAN": {"on_each_member's_sign": {"agree": 3, "disagree": 0}, "on_each_pair's_order": {"agree": 2, "disagree": 0, "too_close_to_tell": 1}, "mean_difference": 0.0, "mean_absolute_difference_as_percent_of_the_mean_size": 0.0, "mean_absolute_difference_in_changes_between_members_as_percent_of_their_mean_size": 10.1}}}, {"quantity": "C 1s binding energy from the clean face's vacuum level, in eV", "methods_and_checks": ["Plane-wave PAW DFT in VASP 6.6.1, as the difference of total energies with and without a core hole, corrected on a surface for the hole's periodic images. Each functional takes the same structure, which r²SCAN+rVV10 in our DFT code relaxed, mostly from a learned potential's proposal. Each element's binding energies are tied to one measured line, so the functionals' agreement on their size shows little, and it's their changes between members that test them. The runs have a frozen core, and on our test molecules r²SCAN's 2p shifts of Al, Si, P and S were on average 6 to 7% larger than all-electron PySCF's, by up to 0.6 eV, and some metals' were off by as large a share or more. A small shift whose initial- and final-state parts nearly cancel can be off by a larger one. A member with unlike atoms of an element gives the sort that its note names. Unless the quantity names an element, that atom can be of another element from one member to the next, as the one that binds comes first. Outside metals each face has its own zero, its vacuum level, so a change of binding energy between faces includes that of their potentials, and spectra wouldn't show it as it stands. Members can differ in their site and coverage, and their own records have the known errors."], "members": [{"member": "Hf", "note": "1s of C in C4H13HfN2O, bonded to 3 H and N; its sort is unchecked against measurements", "r²SCAN": 290.28, "HSE06": 290.33, "PBEsol": 290.22}, {"member": "Sn", "note": "1s of C in C4H13N2OSn, bonded to 3 H and N; its sort is unchecked against measurements", "r²SCAN": 290.84, "HSE06": 290.89, "PBEsol": 290.8}, {"member": "Zr", "note": "1s of C in C4H13N2OZr, bonded to 3 H and N; its sort is unchecked against measurements", "r²SCAN": 290.28, "HSE06": 290.33, "PBEsol": 290.23}], "agreement": {"margin": 0.1, "all methods": {"on_each_member's_sign": {"agree": 3, "disagree": 0}, "on_each_pair's_order": {"agree": 2, "disagree": 0, "too_close_to_tell": 1}}, "HSE06 against r²SCAN": {"on_each_member's_sign": {"agree": 3, "disagree": 0}, "on_each_pair's_order": {"agree": 2, "disagree": 0, "too_close_to_tell": 1}, "mean_difference": 0.05, "mean_absolute_difference_as_percent_of_the_mean_size": 0.0, "mean_absolute_difference_in_changes_between_members_as_percent_of_their_mean_size": 0.0}, "PBEsol against r²SCAN": {"on_each_member's_sign": {"agree": 3, "disagree": 0}, "on_each_pair's_order": {"agree": 2, "disagree": 0, "too_close_to_tell": 1}, "mean_difference": -0.05, "mean_absolute_difference_as_percent_of_the_mean_size": 0.0, "mean_absolute_difference_in_changes_between_members_as_percent_of_their_mean_size": 3.6}}}, {"quantity": "shift from the substrate's own line, of a surface atom that the species has changed, in eV", "methods_and_checks": ["Plane-wave PAW DFT in VASP 6.6.1, as the difference of total energies with and without a core hole, corrected on a surface for the hole's periodic images. Each functional takes the same structure, which r²SCAN+rVV10 in our DFT code relaxed, mostly from a learned potential's proposal. Each element's binding energies are tied to one measured line, so the functionals' agreement on their size shows little, and it's their changes between members that test them. The runs have a frozen core, and on our test molecules r²SCAN's 2p shifts of Al, Si, P and S were on average 6 to 7% larger than all-electron PySCF's, by up to 0.6 eV, and some metals' were off by as large a share or more. A small shift whose initial- and final-state parts nearly cancel can be off by a larger one. A member with unlike atoms of an element gives the sort that its note names. Unless the quantity names an element, that atom can be of another element from one member to the next, as the one that binds comes first. Outside metals each face has its own zero, its vacuum level, so a change of binding energy between faces includes that of their potentials, and spectra wouldn't show it as it stands. Members can differ in their site and coverage, and their own records have the known errors."], "members": [{"member": "Hf", "note": "4f7/2 of surface Hf bonded to 6 O, and to N of the species; its sort is unchecked against measurements", "r²SCAN": 0.01, "HSE06": 0.03, "PBEsol": 0.0}, {"member": "Sn", "note": "4f7/2 of surface Hf bonded to 6 O, and to O of the species; its sort is unchecked against measurements", "r²SCAN": 0.19, "HSE06": 0.21, "PBEsol": 0.17}, {"member": "Zr", "note": "4f7/2 of surface Hf bonded to 6 O, and to N of the species; its sort is unchecked against measurements", "r²SCAN": 0.01, "HSE06": 0.03, "PBEsol": -0.01}], "agreement": {"margin": 0.1, "all methods": {"on_each_member's_sign": {"agree": 1, "disagree": 0, "too_close_to_tell": 2}, "on_each_pair's_order": {"agree": 2, "disagree": 0, "too_close_to_tell": 1}}, "HSE06 against r²SCAN": {"on_each_member's_sign": {"agree": 1, "disagree": 0, "too_close_to_tell": 2}, "on_each_pair's_order": {"agree": 2, "disagree": 0, "too_close_to_tell": 1}, "mean_difference": 0.02, "mean_absolute_difference_as_percent_of_the_mean_size": null, "mean_absolute_difference_in_changes_between_members_as_percent_of_their_mean_size": 0.0}, "PBEsol against r²SCAN": {"on_each_member's_sign": {"agree": 1, "disagree": 0, "too_close_to_tell": 2}, "on_each_pair's_order": {"agree": 2, "disagree": 0, "too_close_to_tell": 1}, "mean_difference": -0.0167, "mean_absolute_difference_as_percent_of_the_mean_size": null, "mean_absolute_difference_in_changes_between_members_as_percent_of_their_mean_size": 5.6}}}]}